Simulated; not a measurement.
{"property": "capture of carriers at a defect's level", "host": "monoclinic HfO₂", "formula": "HfO2", "space_group": "P2_1/c", "defect": "Mg on a site of Hf next to Si on a site of Hf", "symbol": "Mg_Hf–Si_Hf", "level": "(+1/0)", "series": ["Capture at the levels of Mg_Hf–Si_Hf in monoclinic HfO₂", "Capture at the (+1/0) level of Mg_Hf in monoclinic HfO₂, alone and with a neighbouring defect", "Capture at the (+1/0) level of Si_Hf in monoclinic HfO₂, alone and with a neighbouring defect"], "method": "Every value is calculated by DFT, and not measured, in our plane-wave PAW DFT code. Each is under its method's name: the screened hybrid HSE06; DD-r²SCAN, which is r²SCAN with a share of 1/ε∞ = 0.22 of unscreened exact exchange; the middle-range hybrid HISS; or plain r²SCAN, whose gap is too narrow. The cell has 144 sites, on r²SCAN's lattice, with one mean-value k-point and smooth cutoffs centred on 510 eV (HSE06 and HISS) and 540 eV (DD-r²SCAN and r²SCAN). Each charge's start came from a search of many sites, shapes and spins in r²SCAN and HSE06, on an earlier build. HSE06 relaxed those starts. To find two states that a downhill path joins, one charge's structure is then given the other charge and relaxed. Each method relaxed both states at those spins, and followed each along the line through the minima, with closed shells kept unpolarised. Lower electronic states were searched for at both minima's structures, and not at the other points. The points take a looser SCF tolerance than the default, which moved a test's energy by under 0.2 meV. Where the carrier leaves its orbital on the defect, the difference of the two curves is extended as a straight line. Levels have Kumagai and Oba's correction (Phys. Rev. B 89, 195205), and count from that method's own band edges. The ions beyond the cell are added, as a second vibration that a point charge displaces, to the relaxation energies, Huang–Rhys factors, light, barriers and cross-sections. Cross-sections follow Alkauskas, Yan and Van de Walle (Phys. Rev. B 90, 075202), on each method's anharmonic curves. All take HSE06's electron–phonon coupling with the bands within 26 meV of the edge, uncorrected for the cell's charge, and a point charge's Sommerfeld factor at HSE06's harmonic mean mass. That analysis is by our own code. There is no spin–orbit coupling, dispersion term, vibrational entropy or narrowing of the gap by vibrations.", "lab_check": {"result": "This kind missed most of the marks that were set before it was compared with measurements. Only its levels passed. The figures are HSE06's, mostly for Si, Ge and GaN, and no gate oxide or silicon nitride was checked.", "levels": "Passed in HSE06 and DD-r²SCAN, and missed in the other two. 55 of 57 were found, and missed by 0.13 eV on average (10% of the gap), and by up to 0.67. DD-r²SCAN's missed by 0.13, HISS's by 0.18 and r²SCAN's by 0.28. Differences within a host missed by 0.14 eV, which is 90% of their mean size, though those over 0.2 eV had the right sign in 93% of pairs. The only three in oxides (Ga₂O₃ and ZnO) were all about 0.4 eV too shallow (34 to 71% of their depth). HSE06's gaps of GaN and AlN are 8% too narrow, and the other hybrids' 5 to 16% too wide. Oxides' gaps may be further off.", "relaxation_energies": "Missed. 20 were too large by 0.17 eV on average (53% of the measured mean), as an offset and not a factor, and the other hybrids' were larger still. In GaN about 0.07 eV of that comes from how the measured ones are defined. Changes within a host were good to 28%, and those over 0.1 eV had the right sign in 96% of pairs. Ten phonon energies were 37% too low, largely as they leave out the ions beyond the cell.", "light": "Missed. All 16 energies were too low, by 0.45 eV on average (17%; DD-r²SCAN's missed by 12% and HISS's by 11%) and by up to 1.3 in ZnO, though changes over 0.2 eV within a host all had the right sign. Ten widths in GaN were within 11% on average, but their order was unreliable.", "cross_sections": "Missed badly. 30 of 44 got a value. The 16 that release under three times their relaxation energy were off by a median factor of 10, and by up to 10⁵. The other 14 were off by a median factor of about 6,000, and by up to 10¹⁰ or more, nearly all too low, as were all 7 at attractive centres.", "barriers": "Missed. The cross-sections' own had a value for only 11, which missed by 0.02 eV on average, or as much as their size. Of the 16 classical barriers on the curves, 8 were under 0.1 eV, and the rest were 0.12 to 2.3 eV. So a high barrier or a small cross-section here doesn't show that the real capture is slow."}, "known_error": "A random sample, of 69 levels of 25 defects, was repeated in HSE06 in a cell about twice as large, at one k-point. In gaps over 2 eV the levels moved by 0.3% of the gap on average, the relaxation energies by 1.5% of their mean and the barriers by 5% of theirs. In narrower gaps those were 1.3%, 7% and 27%, the last mostly in a few cases. Cross-sections typically moved under twofold, but at worst by over 10⁵ (in Ge). By the later, fuller set of those repeats, about one in nine distances between the minima, and one in seven Huang–Rhys factors, moved by 10% or more. Searching 26 crossings in all coordinates changed their barriers by about 20% of their mean, and lowered 5 by over 0.1 eV. In a small cell, VASP's HSE06 repeated 172 sums of the two relaxation energies to 0.3% of their mean in the wider gaps, and to 0.5% in the narrower. In one more it ended in another electronic state, and was 55% higher. A barrier that rests on an extended curve is rough. Searching 61 defects again, with three times the random moves, found a lower state at 7 of their 183 stable charges (4%).", "definitions": "Q is the mass-weighted distance along the straight line from the higher charge's minimum (x = 0) to the lower's (x = 1). A charge's relaxation energy is its energy at the other's structure above its own minimum. Its phonon energy is from the cell's curvature along Q about that minimum, and its Huang–Rhys factor counts the phonons in its relaxation. A barrier on the curves is the least classical energy at which the two states meet, with the carrier at its band's edge. Tunnelling or a crossing off the line can make a real activation energy far lower, and a repulsive centre's field adds to it. Marcus's is (released − λ)²/4λ, for the mean relaxation energy λ, where the two are within twofold. A capture is inverted if it releases more than the final charge's relaxation energy. Light's energies are vertical ones, between the level and that band's edge. They're given where they lie in the gap and both charges keep the carrier on the defect, and don't show that it glows. A width is at half height, for a Gaussian. It takes one vibration along the line for all those in the cell, and so is narrower than they would give wherever soft and stiff ones both take part. A cross-section is for direct capture by many phonons alone, into one final structure, and is the coefficient over √(3kT/m), with the density-of-states mass. It leaves out capture through excited or hydrogen-like states, other vibrations, Auger capture and light, so a real one can be far larger. The carrier is taken to be in its band, though many oxides trap holes by themselves. A host's atom between the sites, with an empty site beside it, has sometimes just swung aside by about 1 Å, with its bonds whole. A small v is a vacancy.", "notes_with_values_in_HSE06_unless_they_name_another_method": ["In this host HSE06 traps a hole with no defect, about 0.11 eV from its band's edge. So a defect binds one only by as much as its level is deeper than that."], "band_gap_eV": {"HSE06": 5.72, "DD-r²SCAN": 6.58, "HISS": 6.58, "r²SCAN": 4.59}, "level_above_valence_band_eV": {"HSE06": 0.75, "DD-r²SCAN": 1.24, "HISS": 1.29, "r²SCAN": 0.08}, "distance_between_the_minima_u½Å": {"HSE06": 3.27, "DD-r²SCAN": 3.34, "HISS": 3.38, "r²SCAN": 2.93}, "longest_move_of_an_atom_Å": {"HSE06": 0.24, "DD-r²SCAN": 0.23, "HISS": 0.22, "r²SCAN": 0.23}, "part_of_each_relaxation_energy_from_ions_beyond_the_cell_eV": 0.28, "states": [{"charge": 1, "net_spin_μB": 1, "structure_in_HSE06": "One O lies between the sites, with 1 O at 1.45 Å, 1 Si at 1.80 Å and 2 Hf at 2.33 to 2.86 Å. One Mg lies on a 7-fold site of Hf, with 6 O at 2.07 to 2.20 Å. One Si lies 0.55 Å from a 7-fold site of Hf, with 5 O at 1.65 to 1.81 Å. A 3-fold site of O is empty, 1.21 Å from the O, 2.27 Å from the Mg and 2.45 Å from the Si.", "relaxation_is_a_rough_one_from_an_extended_curve_in": "HSE06, DD-r²SCAN and r²SCAN", "relaxation_energy_eV": {"HSE06": 1.21, "DD-r²SCAN": 1.41, "HISS": 1.53, "r²SCAN": 1.07}, "phonon_energy_meV": {"HSE06": 29, "DD-r²SCAN": 29, "HISS": 30, "r²SCAN": 25}, "Huang_Rhys_factor": {"HSE06": 36.0, "DD-r²SCAN": 41.0, "HISS": 44.0, "r²SCAN": 35.0}}, {"charge": 0, "net_spin_μB": 0, "structure_in_HSE06": "One O lies between the sites, with 1 O at 1.45 Å, 1 Si at 1.79 Å and 2 Hf at 2.34 to 2.85 Å. One Mg lies on a 7-fold site of Hf, with 6 O at 2.05 to 2.28 Å. One Si lies 0.55 Å from a 7-fold site of Hf, with 5 O at 1.65 to 1.82 Å. A 3-fold site of O is empty, 1.22 Å from the O, 2.26 Å from the Mg and 2.46 Å from the Si.", "relaxation_energy_eV": {"HSE06": 1.54, "DD-r²SCAN": 1.6, "HISS": 1.66, "r²SCAN": 1.29}, "phonon_energy_meV": {"HSE06": 32, "DD-r²SCAN": 33, "HISS": 33, "r²SCAN": 32}, "Huang_Rhys_factor": {"HSE06": 42.0, "DD-r²SCAN": 44.0, "HISS": 45.0, "r²SCAN": 35.0}}], "electron_capture": {"reaction": "Mg_Hf–Si_Hf(+1) + e⁻ → Mg_Hf–Si_Hf(0)", "centre": "attractive", "energy_released_eV": {"HSE06": 4.97, "DD-r²SCAN": 5.34, "HISS": 5.28, "r²SCAN": 4.5}, "Marcus's_barrier_eV": {"HSE06": 2.36, "DD-r²SCAN": 2.44, "HISS": 2.13, "r²SCAN": 2.33}, "emitted_light_eV": {"HSE06": 3.44, "DD-r²SCAN": 3.74, "HISS": 3.62, "r²SCAN": 3.21}, "its_width_at_0_K_eV": {"HSE06": 0.59, "DD-r²SCAN": 0.6, "HISS": 0.6, "r²SCAN": 0.58}, "doubts_on_the_cross_section": "In HSE06 the capture releases over three times its relaxation energy, where one vibration gives far too little, and other routes usually take over. The coupling along the line is very weak, as it is where symmetry forbids it, so other vibrations, or a band just past the edge, may carry the capture. An attractive centre often captures much faster through its hydrogen-like states.", "direct_multiphonon_cross_section_at_300_K_cm²": {"HSE06": "under 1e-24", "DD-r²SCAN": "under 1e-24", "HISS": "under 1e-24", "r²SCAN": "under 1e-24"}, "in_HSE06": {"coupling_eV_per_u½Å": 0.0027, "coupling_taken_at": "Mg_Hf–Si_Hf(+1)", "Sommerfeld_factor_at_300_K": 10.0}}, "hole_capture": {"reaction": "Mg_Hf–Si_Hf(0) + h⁺ → Mg_Hf–Si_Hf(+1)", "centre": "neutral", "energy_released_eV": {"HSE06": 0.75, "DD-r²SCAN": 1.24, "HISS": 1.29, "r²SCAN": 0.08}, "barrier_rests_on_an_extended_curve_in": "HSE06, DD-r²SCAN and r²SCAN", "barrier_on_the_curves_eV": {"HSE06": 0.06, "DD-r²SCAN": 0.01, "HISS": 0.01}, "Marcus's_barrier_eV": {"HSE06": 0.07, "DD-r²SCAN": 0.01, "HISS": 0.01, "r²SCAN": 0.25}, "absorbed_light_that_frees_the_carrier_eV": {"HSE06": 2.28, "DD-r²SCAN": 2.84, "HISS": 2.96, "r²SCAN": 1.37}, "doubts_on_the_cross_section": "A value over 1.4e-14 cm² passes what s-wave scattering allows at 300 K, so it only shows that the capture is very fast.", "direct_multiphonon_cross_section_at_300_K_cm²": {"HSE06": 7.5e-15, "DD-r²SCAN": 4.5e-14, "HISS": 3.7e-14, "r²SCAN": 4.5e-18}, "its_range_among_the_hybrids_in_decades": 0.8, "in_HSE06": {"coupling_eV_per_u½Å": 0.038, "coupling_taken_at": "Mg_Hf–Si_Hf(+1)", "Sommerfeld_factor_at_300_K": 1.0, "coefficient_at_300_K_cm³_per_s": 5e-08, "cross_section_cm²": {"150 K": 6.4e-15, "450 K": 8.2e-15}, "its_activation_energy_near_300_K_eV": 0.01}}, "agreement_between_methods": {"the_level_lies": {"in the gap's lower half": "HSE06, DD-r²SCAN, HISS and r²SCAN"}, "the_lower_barrier_on_the_curves_is": {"the hole's": "HSE06, DD-r²SCAN, HISS and r²SCAN"}, "the_electron's_capture_is": {"inverted": "HSE06, DD-r²SCAN, HISS and r²SCAN"}, "the_hole's_capture_is": {"not inverted": "HSE06, DD-r²SCAN, HISS and r²SCAN"}, "range_of_λ_among_the_hybrids_as_percent_of_its_mean": 15}, "atoms_in_HSE06": {"orbital_that_takes_the_carrier": "By Löwdin's projections at x = 0.5 and one k-point, which can make like atoms differ, it has 65% on O11 (mostly p), 9% on O13 (mostly p) and 6% on O9 (mostly p), and 5% on the half of the atoms that is furthest from the defect.", "bonds_and_near_distances_that_change_most_Å_from_+1_to_0": ["Hf2–O11 2.179 → 1.997", "Hf1–O11 2.247 → 2.071", "O10–Mg1 2.155 → 2.285", "Hf2–O15 2.104 → 2.225", "O11–Mg1 2.160 → 2.052", "Hf2–O14 2.209 → 2.317"], "columns": "atom | place at x = 0, in Å from the defect's middle | move to x = 1, in Å | moments at x = 0 and 1, in μB | Bader charges likewise", "nearest_atoms": ["O1 | 1.05 -0.14 0.35 | 0.01 -0.01 0.00 | 0.00 0.00 | -0.82 -0.83", "Mg1 | -2.03 1.43 0.01 | 0.08 0.12 -0.02 | 0.01 0.00 | 1.77 1.77", "Si1 | 1.02 -1.65 -0.64 | 0.01 0.00 0.00 | 0.00 0.00 | 3.29 3.29", "O3 | -0.51 -2.26 -0.64 | 0.01 0.00 0.00 | 0.00 0.00 | -1.53 -1.54", "O4 | 2.09 -2.60 -1.59 | 0.00 -0.01 0.00 | 0.00 0.00 | -1.55 -1.55", "O5 | 0.51 -0.61 -2.01 | 0.01 0.00 -0.01 | 0.00 0.00 | -1.48 -1.48", "O6 | 1.74 -2.49 0.80 | 0.00 -0.01 0.00 | 0.00 0.00 | -1.51 -1.51", "O7 | -2.41 -0.05 -1.39 | 0.02 0.02 0.00 | 0.00 0.00 | -1.45 -1.45", "O8 | -3.42 2.58 1.03 | 0.01 0.01 0.00 | 0.00 0.00 | -1.45 -1.45", "O10 | -2.89 -0.14 1.23 | 0.01 -0.01 0.00 | 0.00 0.00 | -1.43 -1.42", "O11 | -0.48 2.70 -0.78 | -0.12 0.21 0.05 | 0.77 0.00 | -0.88 -1.40", "O12 | -2.94 2.54 -1.66 | -0.05 0.00 -0.01 | 0.00 0.00 | -1.43 -1.43", "Hf1 | -1.39 3.61 -2.62 | 0.06 -0.06 0.07 | 0.00 0.00 | 2.77 2.76", "O13 | -0.17 2.05 -3.19 | 0.02 -0.02 -0.09 | 0.09 0.00 | -1.32 -1.36", "Hf2 | 1.19 4.05 -0.43 | -0.14 -0.06 -0.01 | 0.01 0.00 | 2.77 2.76", "O14 | 2.27 5.08 1.21 | -0.01 -0.01 0.01 | 0.00 0.00 | -1.41 -1.41", "O15 | 2.69 5.17 -1.40 | -0.01 -0.01 -0.01 | 0.00 0.00 | -1.40 -1.41"]}, "curves_in_HSE06": {"columns": "x | Q in u½Å | the cell's energy in eV above its own minimum, of Mg_Hf–Si_Hf(+1) | of Mg_Hf–Si_Hf(0). Brackets mark a point that the curve leaves out, as one charge's electrons are changing their state there or before it, and a dash one that wasn't obtained.", "points": ["-1.56 | -5.11 | 2.598 | 7.257", "-1.14 | -3.74 | 1.398 | 5.267", "-0.75 | -2.44 | 0.599 | 3.617", "-0.37 | -1.20 | 0.144 | 2.278", "0.00 | 0.00 | 0.000 | 1.253", "0.25 | 0.82 | 0.066 | 0.717", "0.50 | 1.63 | 0.256 | 0.324", "0.75 | 2.45 | 0.541 | 0.082", "1.00 | 3.27 | (0.764) | 0.000", "1.33 | 4.33 | (0.916) | 0.146", "1.66 | 5.43 | (1.349) | 0.605", "2.00 | 6.53 | (2.116) | 1.403", "2.36 | 7.69 | (3.278) | 2.600"]}, "host_crystal": {"primitive_cell_Å": ["5.1136 0.0000 -0.0068", "0.0000 5.1816 0.0000", "-0.8647 0.0000 5.2237"], "supercell_matrix": [[-1, 2, -1], [1, 2, 1], [2, -1, -1]], "nearest_image_Å": 12.4, "means_over_directions_in_r²SCAN": {"optical_permittivity": 4.55, "static_permittivity": 17.6, "mean_longitudinal_optical_phonon_meV": 83}, "masses_of_one_band_and_valley_in_HSE06": {"electron": {"density_of_states": 1.6, "harmonic_mean": 1.3}, "hole": {"density_of_states": 3.1, "harmonic_mean": 2.7}}}, "run_times": ["HSE06 relaxation and search for lower electronic states in our DFT code, 3 runs (144 atoms): 35 to 36 s each on one H100.", "HSE06 in our DFT code: both charges' relaxations, the points of both curves, and the searches for lower electronic states (144 atoms): 244 s on one H100.", "HSE06 relaxation of the perfect supercell, and band edges in the primitive cell, in our DFT code (144 atoms): 19 s on one H200.", "HSE06 electron–phonon couplings with the band edges in our DFT code (144 atoms): 126 s on one H100.", "DD-r²SCAN in our DFT code: both charges' relaxations, the points of both curves, and the searches for lower electronic states (144 atoms): 347 s on one H100.", "DD-r²SCAN relaxation of the perfect supercell, and band edges in the primitive cell, in our DFT code (144 atoms): 17 s on one H200.", "HISS in our DFT code: both charges' relaxations, the points of both curves, and the searches for lower electronic states (144 atoms): 310 s on one H100.", "HISS relaxation of the perfect supercell, and band edges in the primitive cell, in our DFT code (144 atoms): 49 s on one H200.", "r²SCAN in our DFT code: both charges' relaxations, the points of both curves, and the searches for lower electronic states (144 atoms): 1,303 s on 32 vCPUs (Intel Xeon 6975P-C).", "r²SCAN relaxation of the perfect supercell, and band edges in the primitive cell, in our DFT code (144 atoms): 20 s on 32 vCPUs (AMD EPYC)."]}